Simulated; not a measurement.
{"series": "Ions by the loss of Cl from MoF₄₋ₙClₙ, in the gas", "what_changes": "the number of F ligands that Cl replaces, n", "about": "These values are gathered from the members' own records, and the series may have further members that aren't given here. A pair of members is compared in the methods that have both. The methods disagree on it if two put it in opposite orders, each by more than any stated margin, and it's otherwise too close to tell if one is within that margin. Signs are counted likewise. A percentage is null where the mean size is within the margin. Agreement between methods doesn't show that they're right.", "quantities": [{"quantity": "the threshold at 0 K of dissociative attachment, with the electron on what is lost, in eV", "methods_and_checks": ["A threshold is the least energy that an electron has to bring for the parts at rest, with no barrier or resonance calculated, and a negative one means that the step gives out energy. Single points in PySCF, in a triple-zeta basis with diffuse functions (quadruple zeta for CCSD(T)), on ωB97X-D3(BJ) structures, with a shared spin–orbit shift and, unless the value is vertical, zero-point energy. A member may never have been made. Each ion has the lowest form that any start reached. Other isomers weren't searched for, and may lie lower. Thresholds of attachment aren't checked against measurements."], "members": [{"member": "e⁻ + MoF3Cl → MoF3 + Cl⁻", "ωB97M-V": -0.33, "PBE0-D3(BJ)": -0.2, "r²SCAN-D4": -0.05, "B2GP-PLYP-D3(BJ)": -0.21, "CCSD(T)": -0.31}, {"member": "e⁻ + MoF2Cl2 → MoF2Cl + Cl⁻", "ωB97M-V": -0.32, "PBE0-D3(BJ)": -0.16, "r²SCAN-D4": 0.0, "B2GP-PLYP-D3(BJ)": -0.15, "CCSD(T)": -0.27}, {"member": "e⁻ + MoFCl3 → MoFCl2 + Cl⁻", "ωB97M-V": -0.3, "PBE0-D3(BJ)": -0.13, "r²SCAN-D4": 0.05, "B2GP-PLYP-D3(BJ)": -0.08, "CCSD(T)": -0.22}, {"member": "e⁻ + MoCl4 → MoCl3 + Cl⁻", "ωB97M-V": -0.28, "PBE0-D3(BJ)": -0.1, "r²SCAN-D4": 0.08, "B2GP-PLYP-D3(BJ)": -0.02, "CCSD(T)": -0.19}], "agreement": {"margin": 0.05, "all methods": {"on_each_member's_sign": {"agree": 0, "disagree": 1, "too_close_to_tell": 3}, "on_each_pair's_order": {"agree": 0, "disagree": 0, "too_close_to_tell": 6}}, "PBE0-D3(BJ) against ωB97M-V": {"on_each_member's_sign": {"agree": 4, "disagree": 0}, "on_each_pair's_order": {"agree": 0, "disagree": 0, "too_close_to_tell": 6}, "mean_difference": 0.16, "mean_absolute_difference_as_percent_of_the_mean_size": 52.0, "mean_absolute_difference_in_changes_between_members_as_percent_of_their_mean_size": null}, "r²SCAN-D4 against ωB97M-V": {"on_each_member's_sign": {"agree": 0, "disagree": 1, "too_close_to_tell": 3}, "on_each_pair's_order": {"agree": 0, "disagree": 0, "too_close_to_tell": 6}, "mean_difference": 0.328, "mean_absolute_difference_as_percent_of_the_mean_size": 106.5, "mean_absolute_difference_in_changes_between_members_as_percent_of_their_mean_size": null}, "B2GP-PLYP-D3(BJ) against ωB97M-V": {"on_each_member's_sign": {"agree": 3, "disagree": 0, "too_close_to_tell": 1}, "on_each_pair's_order": {"agree": 0, "disagree": 0, "too_close_to_tell": 6}, "mean_difference": 0.193, "mean_absolute_difference_as_percent_of_the_mean_size": 62.6, "mean_absolute_difference_in_changes_between_members_as_percent_of_their_mean_size": null}, "CCSD(T) against ωB97M-V": {"on_each_member's_sign": {"agree": 4, "disagree": 0}, "on_each_pair's_order": {"agree": 0, "disagree": 0, "too_close_to_tell": 6}, "mean_difference": 0.06, "mean_absolute_difference_as_percent_of_the_mean_size": 19.5, "mean_absolute_difference_in_changes_between_members_as_percent_of_their_mean_size": null}}}, {"quantity": "the threshold at 0 K of dissociative ionisation, in eV", "methods_and_checks": ["A threshold is the least energy that an electron has to bring for the parts at rest, with no barrier or resonance calculated, and a negative one means that the step gives out energy. Single points in PySCF, in a triple-zeta basis with diffuse functions (quadruple zeta for CCSD(T)), on ωB97X-D3(BJ) structures, with a shared spin–orbit shift and, unless the value is vertical, zero-point energy. A member may never have been made. Each ion has the lowest form that any start reached. Other isomers weren't searched for, and may lie lower. The check that follows covers only the members that are marked as within it. On 16 measured thresholds of dissociative ionisation (of halomethanes, three hydrides and three carbonyls), ωB97M-V is off by a mean of 0.25 eV (2.1%), which passes the limit of 3% that was set beforehand, as do its trends."], "members": [{"member": "e⁻ + MoF3Cl → MoF3⁺ + Cl + 2 e⁻", "ωB97M-V": 12.8, "PBE0-D3(BJ)": 12.85, "r²SCAN-D4": 12.84, "B2GP-PLYP-D3(BJ)": 12.8, "CCSD(T)": 12.77}, {"member": "e⁻ + MoF2Cl2 → MoF2Cl⁺ + Cl + 2 e⁻", "ωB97M-V": 12.55, "PBE0-D3(BJ)": 12.6, "r²SCAN-D4": 12.62, "B2GP-PLYP-D3(BJ)": 12.54, "CCSD(T)": 12.51}, {"member": "e⁻ + MoFCl3 → MoFCl2⁺ + Cl + 2 e⁻", "ωB97M-V": 12.47, "PBE0-D3(BJ)": 12.48, "r²SCAN-D4": 12.5, "B2GP-PLYP-D3(BJ)": 12.43, "CCSD(T)": 12.41}, {"member": "e⁻ + MoCl4 → MoCl3⁺ + Cl + 2 e⁻", "ωB97M-V": 12.41, "PBE0-D3(BJ)": 12.4, "r²SCAN-D4": 12.43, "B2GP-PLYP-D3(BJ)": 12.34, "CCSD(T)": 12.32}], "agreement": {"margin": 0.05, "all methods": {"on_each_member's_sign": {"agree": 4, "disagree": 0}, "on_each_pair's_order": {"agree": 6, "disagree": 0}}, "PBE0-D3(BJ) against ωB97M-V": {"on_each_member's_sign": {"agree": 4, "disagree": 0}, "on_each_pair's_order": {"agree": 6, "disagree": 0}, "mean_difference": 0.025, "mean_absolute_difference_as_percent_of_the_mean_size": 0.2, "mean_absolute_difference_in_changes_between_members_as_percent_of_their_mean_size": 17.6}, "r²SCAN-D4 against ωB97M-V": {"on_each_member's_sign": {"agree": 4, "disagree": 0}, "on_each_pair's_order": {"agree": 6, "disagree": 0}, "mean_difference": 0.04, "mean_absolute_difference_as_percent_of_the_mean_size": 0.3, "mean_absolute_difference_in_changes_between_members_as_percent_of_their_mean_size": 12.8}, "B2GP-PLYP-D3(BJ) against ωB97M-V": {"on_each_member's_sign": {"agree": 4, "disagree": 0}, "on_each_pair's_order": {"agree": 6, "disagree": 0}, "mean_difference": -0.03, "mean_absolute_difference_as_percent_of_the_mean_size": 0.2, "mean_absolute_difference_in_changes_between_members_as_percent_of_their_mean_size": 19.2}, "CCSD(T) against ωB97M-V": {"on_each_member's_sign": {"agree": 4, "disagree": 0}, "on_each_pair's_order": {"agree": 6, "disagree": 0}, "mean_difference": -0.055, "mean_absolute_difference_as_percent_of_the_mean_size": 0.4, "mean_absolute_difference_in_changes_between_members_as_percent_of_their_mean_size": 16.0}}}, {"quantity": "the threshold at 0 K of dissociative attachment, with the electron on what remains, in eV", "methods_and_checks": ["A threshold is the least energy that an electron has to bring for the parts at rest, with no barrier or resonance calculated, and a negative one means that the step gives out energy. Single points in PySCF, in a triple-zeta basis with diffuse functions (quadruple zeta for CCSD(T)), on ωB97X-D3(BJ) structures, with a shared spin–orbit shift and, unless the value is vertical, zero-point energy. A member may never have been made. Each ion has the lowest form that any start reached. Other isomers weren't searched for, and may lie lower. Thresholds of attachment aren't checked against measurements."], "members": [{"member": "e⁻ + MoF3Cl → MoF3⁻ + Cl", "note": "The triplet of MoF3⁻ lies too close to its quintet to be sure of its spin.", "ωB97M-V": 2.06, "PBE0-D3(BJ)": 2.12, "r²SCAN-D4": 2.35, "B2GP-PLYP-D3(BJ)": 2.08, "CCSD(T)": 1.94}, {"member": "e⁻ + MoF2Cl2 → MoF2Cl⁻ + Cl", "ωB97M-V": 1.58, "PBE0-D3(BJ)": 1.7, "r²SCAN-D4": 1.96, "B2GP-PLYP-D3(BJ)": 1.68, "CCSD(T)": 1.51}, {"member": "e⁻ + MoFCl3 → MoFCl2⁻ + Cl", "ωB97M-V": 1.15, "PBE0-D3(BJ)": 1.34, "r²SCAN-D4": 1.63, "B2GP-PLYP-D3(BJ)": 1.35, "CCSD(T)": 1.15}, {"member": "e⁻ + MoCl4 → MoCl3⁻ + Cl", "ωB97M-V": 0.78, "PBE0-D3(BJ)": 1.03, "r²SCAN-D4": 1.35, "B2GP-PLYP-D3(BJ)": 1.09, "CCSD(T)": 0.85}], "agreement": {"margin": 0.05, "all methods": {"on_each_member's_sign": {"agree": 4, "disagree": 0}, "on_each_pair's_order": {"agree": 6, "disagree": 0}}, "PBE0-D3(BJ) against ωB97M-V": {"on_each_member's_sign": {"agree": 4, "disagree": 0}, "on_each_pair's_order": {"agree": 6, "disagree": 0}, "mean_difference": 0.155, "mean_absolute_difference_as_percent_of_the_mean_size": 11.1, "mean_absolute_difference_in_changes_between_members_as_percent_of_their_mean_size": 15.0}, "r²SCAN-D4 against ωB97M-V": {"on_each_member's_sign": {"agree": 4, "disagree": 0}, "on_each_pair's_order": {"agree": 6, "disagree": 0}, "mean_difference": 0.43, "mean_absolute_difference_as_percent_of_the_mean_size": 30.9, "mean_absolute_difference_in_changes_between_members_as_percent_of_their_mean_size": 22.0}, "B2GP-PLYP-D3(BJ) against ωB97M-V": {"on_each_member's_sign": {"agree": 4, "disagree": 0}, "on_each_pair's_order": {"agree": 6, "disagree": 0}, "mean_difference": 0.158, "mean_absolute_difference_as_percent_of_the_mean_size": 11.3, "mean_absolute_difference_in_changes_between_members_as_percent_of_their_mean_size": 22.7}, "CCSD(T) against ωB97M-V": {"on_each_member's_sign": {"agree": 4, "disagree": 0}, "on_each_pair's_order": {"agree": 6, "disagree": 0}, "mean_difference": -0.03, "mean_absolute_difference_as_percent_of_the_mean_size": 4.7, "mean_absolute_difference_in_changes_between_members_as_percent_of_their_mean_size": 15.0}}}]}